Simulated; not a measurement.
{"formula": "Al2SbAs", "space_group": "I-42d", "property": "point defect", "of": {"defect": "Ni on Al's site"}, "method": {"name": "r²SCAN+rVV10 supercell at one k-point, searched from several starting structures in PBEsol, corrected for its size, and set against HSE06's band edges", "program": "VASP 6.6.1, with our DFT code for the band edges and the permittivity, and pydefect 0.10.1 for the correction", "known_error": "Twenty-nine levels of Ti to Cu, nearly all in tetrahedral semiconductors, were 0.2 eV from measured ones on average, but both in gaps of over 3.5 eV were 0.8 too high; formation energies were 0.5 eV off for Schottky and Frenkel pairs, nearly all in halides, and a like calculation of neutral oxygen vacancies was 0.8 eV off."}, "notes": ["Charges from +3 to −3 were calculated, in a supercell of 48 atoms whose images lie 11.1 Å apart. There, at one mean-value k-point, away from Γ, VASP relaxed 31 defect structures with PBEsol, and then, with r²SCAN+rVV10, the best at each charge that the defect held. A relaxation stops, often at its first step in the second functional, once it is predicted to gain under 4 meV more in the first or 8 meV in the second, and that gain is counted. One that runs out of steps may have up to 50 meV left. The size correction (after Kumagai and Oba) uses a static permittivity of 11.0 to 11.1 by axis.", "The remaining notes are on the crystal's structure and ground state.", "The gap in r²SCAN+rVV10 is typically 20 to 30% too narrow, by our tests.", "With spin–orbit coupling a gap in r²SCAN+rVV10 is usually too narrow, so it needn't be nearer the real one than the gap without."], "caution": "Some of these results are doubtful; see the notes after them.", "structure": {"cell": {"a": 5.914, "c": 11.784}, "sites": [["Al", "8d", 0.2763, 0.25, 0.125], ["Sb", "4a", 0, 0, 0], ["As", "4b", 0, 0, 0.5]], "relaxed_in": "r²SCAN+rVV10", "starting_structure": "a calculated one from the Alexandria database"}, "values": {"host_band_gap_eV": 1.83, "stable_charges": [1, 0, -1, -2], "transition_levels": [{"charges": "+1/0", "above_valence_band_eV": 0.05, "below_conduction_band_eV": 1.78}, {"charges": "0/-1", "above_valence_band_eV": 0.64, "below_conduction_band_eV": 1.19}, {"charges": "-1/-2", "above_valence_band_eV": 1.67, "below_conduction_band_eV": 0.16}], "formation_energy_with_fermi_level_at_valence_band_top_eV": {"+2": 2.74, "+1": 2.31, "0": 2.35, "-1": 3.0, "-2": 4.67, "-3": 7.02}, "formation_energy_with_fermi_level_in_mid_gap_eV": 2.08, "growth_for_these_energies": {"favours_the_defect": "most", "chemical_potentials_from_elements_at_0_K_eV": {"Ni": -0.86, "Al": -0.47}, "in_equilibrium_with": ["the phases into which the crystal would decompose, in its place", "elemental Sb", "solid AlAs from the Materials Project", "solid Ni₃Al₄ from the Materials Project"]}, "unpaired_electrons": {"+1": 0, "0": 3, "-1": 2, "-2": 1}, "capture_of_a_carrier": {"charge_before": 0, "captures": "electron", "zero_phonon_line_eV": 1.19, "relaxation_energy_eV": 0.14, "mean_phonon_energy_meV": 28, "huang_rhys_factor": 5.2, "classical_barrier_to_nonradiative_capture_eV": 1.91, "emission_peak_if_radiative_eV": 1.04, "emission_width_at_300_K_eV": 0.21}}, "ground_state": {"method": "r²SCAN+rVV10", "program": "our DFT code", "energy_above_hull_meV_per_atom": 18, "magnetic_order": "none"}, "notes_on_the_results": {"notes": ["Aligned by the mean electrostatic potential, HSE06's valence-band top lies 0.22 eV below r²SCAN+rVV10's, and its conduction-band bottom 0.11 eV above r²SCAN+rVV10's, whose gap is 1.50 eV with the supercell's settings. These values leave out spin–orbit coupling, which narrows the ground state's gap by 0.14 eV. Unless it is said below, a deep level stays put while those edges move, so its depth changes by that edge's shift.", "At a charge of −1, with two unpaired electrons and 76% of the atoms' spin on one Ni, it has 2 As at 2.35 Å and 2 Sb at 2.57 Å, where Al had 2 As at 2.47 Å and 2 Sb at 2.65 Å. At a charge of −2, with one unpaired electron and 86% of the atoms' spin on one Ni, it has 2 As at 2.33 Å and 2 Sb at 2.53 Å, where Al had 2 As at 2.47 Å and 2 Sb at 2.65 Å. At a charge of 0, with three unpaired electrons and 60% of the atoms' spin on one Ni, it has 2 As at 2.36 Å and 2 Sb at 2.54 Å, where Al had 2 As at 2.47 Å and 2 Sb at 2.65 Å. At a charge of +1, it has 2 As at 2.29 to 2.35 Å and 2 Sb at 2.47 to 2.53 Å, where Al had 2 As at 2.47 Å and 2 Sb at 2.65 Å.", "These energies put the crystal 18 meV per atom above its competing phases of other formulas, which is within the functional's error, so it is taken as level with them, which narrows the chemical potentials' range or fixes them.", "At a charge of 0 the defect can capture an electron from the conduction-band bottom, which frees 1.19 eV. The atoms then move, by 1.9 amu^½ Å in mass-weighted distance, and give 0.14 eV to phonons, so the emission peaks at 1.04 eV. Of that relaxation, 0.03 eV is the correction for the cell's size, mostly for the ions' polarisation beyond it. The motion and its forces are only those within the cell. By the forces that set off that motion, the phonons' mean energy is 28 meV, and so the Huang–Rhys factor is 5.2. That makes the band 0.15 eV wide at half its height in the cold, and 0.21 eV at 300 K. The two states' parabolas cross 1.9 eV up, which is the classical barrier to capture without light. Any error in HSE06's gap passes into these energies. Stiff modes rule the phonons' mean energy, so the Huang–Rhys factor is a lower bound. This isn't the light of a transition within Ni's own d or f shells, which wasn't calculated. In our tests in GaN, this method's emission peaks were 0.15 to 0.9 eV too low.", "Where Ni has a partly filled d or f shell, its levels are less sure, since r²SCAN misplaces such a shell. That near the conduction-band bottom, and at so high a charge, (−1/−2) may not lie in the gap at all, given the error of the correction for the cell's size.", "These numbers aren't settled, and are only for information. With the Fermi level at the valence-band top, the formation energy came out at 3.66 eV at a charge of +3.", "At a charge of +2, where it isn't stable, the last carriers may be the band's own, which only so small a cell holds near the defect. The size correction reaches 1.6 eV, so the energy at a charge of −3 is less sure. The level (+1/0) lies inside r²SCAN's own valence band, and would leave the gap if it moved with that edge to HSE06's. The level (+1/0) lies so near the valence-band top that the charge +1 may not be stable. Only the nearest neighbours are listed, so longer bonds may be left out."]}, "run_times": {"this_property": ["Our DFT code, r²SCAN single point, 2 runs (8 atoms): 6 s (75 k-points) and 6 s (200 k-points) on 4 vCPUs.", "Our DFT code, r²SCAN single point with band energies, 3 runs (8 atoms): from 7 s (75 k-points, bands at 49 k-points) to 8 s (5×5×5 k-mesh, bands at 4 k-points) on 4 vCPUs, summing to 22 s.", "Our DFT code, HSE06 single point with band energies (8 atoms, 75 k-points, bands at 2 k-points): 37 s on 16 vCPUs (AMD EPYC).", "Our DFT code, r²SCAN DFPT Γ-point phonons, permittivity and Born charges with their ground state (8 atoms, 75 k-points, 7×7×7 k-mesh for the density and further k-points of its own for the field's response): 34 s on 16 vCPUs (AMD EPYC).", "pydefect, finite-size charge corrections, 35 runs: 2 to 4 s each on 4 vCPUs (AMD EPYC), summing to 92 s.", "Its runs, timed or not, include those on the perfect crystal, and any on an element, but not those behind its hull of competing phases."]}}